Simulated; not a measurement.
{"material": "amorphous In₆₀Ge₂₆Sn₁₄ oxide", "nominal_atomic_percent": {"Ge": 9.63, "In": 22.22, "O": 62.96, "Sn": 5.19}, "how_its_cells_were_made": "The learned potential PET-MAD-S 1.6 cooled 6 melts of about 99 atoms (starting temperature 3300 to 3800 K) at 73 to 83 K/ps, with its pressure corrected to DFT's, to 45% of their starting temperature, and then to 300 K in a few ps. VASP, in r²SCAN+rVV10 without spin, then relaxed each glass's atoms and volume at 0 K. Springs kept the hot anions from pairing. So fast a quench leaves more disorder than a real glass has, and the composition may really crystallise or unmix.", "cell": "Number 2 of 6. One cell's values scatter about the glass's.", "atoms_in_the_cell": {"Ge": 9, "In": 22, "O": 61, "Sn": 5}, "structure": {"method": "A learned potential's quench, last relaxed in r²SCAN+rVV10 by our DFT code.", "cubic_cell_side_angstrom": 10.698, "positions_angstrom": {"Ge": [[9.39, 9.57, 3.54], [8.35, 7.59, 0.07], [7.27, 9.92, 8.67], [7.14, 2.84, 2.47], [4.03, 8.9, 8.78], [8.38, 1.72, 4.97], [0.8, 2.68, 7.37], [2.96, 8.52, 2.24], [4.7, 4.67, 7.66]], "In": [[6.34, 3.66, 10.19], [1.05, 10.45, 8.28], [1.91, 8.85, 5.57], [6.86, 6.9, 7.73], [7.19, 5.77, 2.65], [9.32, 4.73, 5.47], [10.38, 3.33, 1.76], [0.0, 6.71, 2.89], [7.97, 0.41, 0.67], [8.41, 2.22, 7.82], [3.85, 0.72, 3.83], [5.45, 3.07, 5.32], [9.42, 8.05, 6.15], [9.7, 4.93, 9.2], [2.32, 3.5, 10.13], [0.91, 7.79, 10.45], [4.36, 6.41, 10.58], [0.68, 1.39, 4.39], [4.11, 0.96, 7.63], [6.39, 9.85, 5.66], [4.13, 4.08, 2.31], [1.74, 6.06, 7.57]], "O": [[3.5, 3.11, 4.25], [0.29, 6.58, 8.9], [4.41, 7.98, 1.41], [8.92, 6.02, 3.79], [1.16, 1.98, 2.51], [5.73, 5.05, 0.98], [7.3, 1.5, 3.57], [5.71, 10.14, 7.86], [4.74, 2.97, 7.33], [9.61, 0.36, 4.52], [5.41, 7.82, 9.18], [3.1, 9.58, 7.4], [7.96, 8.8, 7.54], [5.4, 9.94, 3.75], [2.18, 0.1, 4.89], [8.14, 8.94, 4.73], [0.63, 9.85, 10.22], [7.09, 7.36, 1.23], [2.84, 10.26, 1.84], [9.92, 3.77, 7.34], [1.65, 7.5, 1.72], [0.75, 4.75, 2.99], [3.07, 4.92, 0.73], [8.11, 9.65, 2.26], [7.56, 3.22, 5.85], [7.66, 0.81, 9.23], [3.55, 5.47, 8.66], [2.23, 1.52, 0.11], [8.09, 9.23, 10.16], [2.13, 1.48, 7.9], [3.41, 5.66, 3.7], [8.17, 6.45, 9.5], [2.87, 7.82, 9.66], [5.0, 5.16, 5.98], [5.88, 10.34, 0.85], [2.9, 7.08, 6.22], [10.36, 1.3, 7.65], [8.38, 4.0, 2.02], [7.78, 0.74, 6.34], [4.53, 2.55, 10.0], [0.29, 4.1, 10.66], [8.22, 3.47, 9.45], [5.92, 7.15, 3.53], [3.21, 8.36, 3.96], [0.72, 5.57, 5.68], [0.1, 9.85, 2.44], [10.62, 8.27, 4.34], [4.38, 1.92, 2.19], [6.15, 5.06, 8.54], [1.34, 2.88, 5.69], [6.76, 2.15, 0.95], [9.86, 7.25, 0.9], [0.41, 8.92, 7.02], [9.77, 1.41, 0.9], [3.86, 10.48, 9.57], [8.59, 6.25, 6.71], [9.66, 2.86, 4.42], [5.66, 7.9, 6.21], [6.08, 3.94, 3.4], [4.97, 0.99, 5.64], [1.62, 3.99, 8.23]], "Sn": [[0.86, 0.44, 1.14], [4.48, 6.91, 4.93], [1.99, 4.48, 4.55], [4.23, 0.88, 0.49], [6.14, 8.87, 2.27]]}}, "density": {"method": "The volume that VASP's r²SCAN+rVV10 gave after the learned potential's quench.", "known_error": "It was 4% from the measured density (root mean square) in 45 oxide glasses and dense films.", "g_per_cm3": 6.44}, "thermal_conductivity": {"method": "Calculated by the harmonic theory of Allen and Feldman, in r²SCAN+rVV10 without spin, by our plane-wave PAW DFT code. That relaxed the cell's atoms again at its volume, to 0.003 eV/Å, and found its force constants by perturbation theory, at 500 eV and Γ. They were interpolated to 4×4×4 wavevectors, with the long-ranged forces of the Born charges. A mode's diffusivity sums its couplings to the others by the heat flux, and we gave that sum's delta function a Gaussian's standard deviation of 1 meV, which is four spacings of the lower half of the modes. The modes have Bose–Einstein statistics, and the structure is frozen at every temperature. Anharmonicity, the long free paths of sound waves, any electrons' heat and a film's interfaces are left out.", "known_error": "It usually reads low, and it failed its check on films. For about 55 bulk oxide glasses at room temperature, it gave a median 0.8 of the measured value, and 0.65 to 1.1 for eight in ten. About a quarter of those were measured as diffusivities, which we multiplied by our own heat capacities. For 19 oxide and nitride films the median was 0.8 too, but that range was 0.5 to 1.6, and it predicted the changes between one laboratory's films no better than assuming none. In–Zn and In–Ga–Zn oxides read 0.45 to 0.75, and no oxide of Hf or Zr could be checked. Other temperatures are nearly unchecked, and the cold values can be much lower still, as Si₃N₄'s was at 100 K.", "at_300_k_w_per_m_k": 0.804, "along_x_y_and_z_at_300_k_w_per_m_k": [0.803, 0.838, 0.772], "by_temperature_w_per_m_k": {"100 K": 0.467, "150 K": 0.606, "200 K": 0.698, "250 K": 0.761, "300 K": 0.804, "400 K": 0.857, "500 K": 0.886, "600 K": 0.903}}, "dielectric_response": {"method": "Perturbation theory in r²SCAN+rVV10 by our DFT code, on a shifted 2×2×2 mesh, with the ions' part from the harmonic modes at Γ. One soft mode can dominate that part in a cell.", "known_error": "These weren't themselves checked against measurements. In 356 oxide cells both constants were a median 2% above those of a method in VASP, whose static constant erred by about 25% against measured oxides. That one was 1.6 to 1.8 times too high for five of nine films with much La or Zr, and only 0.4 to 0.6 of the four highest measured constants, those of Nb₂O₅, SrTa₂O₆, LaLuO₃ and a bismuth borate.", "electronic_dielectric_constant": 4.19, "static_dielectric_constant": 15.8, "mean_born_charges_e": {"Ge": 3.48, "In": 3.35, "O": -2.06, "Sn": 4.1}}, "run_times": ["r²SCAN+rVV10 relaxation, perturbation theory with a field and Allen–Feldman sums in our DFT code (97 atoms): 595 s on 16 vCPUs (AMD EPYC)."]}